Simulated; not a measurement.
{"formula": "VMnNi4", "space_group": "C2/m", "property": "magnetic moments under pressure", "method": {"name": "r²SCAN, from cells of slightly less and more volume with the shape and atoms relaxed, at 0 K", "program": "dft", "known_error": "In our tests of r²SCAN on three strongly magnetic metals, the net moment's fall with pressure was within 12% of the measured one in two of them, but three times too small in YFe₂, and in 29 crystals whose d ln m/d ln V was 1 or more, another meta-GGA found no magnetic order in half, and typically differed by a factor of two in the rest."}, "notes": ["r²SCAN can give V, Cr or Mn moments that are too large, or that the real metal lacks, and may then make it far too soft. In one test, on ten metals in which a third or more of the atoms were of those elements and had at least 1 μB, three bulk moduli were 24 to 43% below the measured ones, and the rest within 18%.", "The remaining notes are on the crystal's structure and ground state.", "r²SCAN can give a metal moments that are too large, or that the real one lacks, and can choose the wrong order."], "values": {"log_moment_slope_with_log_volume": 2.03, "hydrostatic_bulk_modulus_GPa": 180}, "structure": {"cell": {"a": 4.353, "b": 7.582, "c": 4.343, "beta": 109.74}, "sites": [["V", "2a", 0, 0, 0], ["Mn", "2d", 0, 0.5, 0.5], ["Ni", "4g", 0, 0.3304, 0], ["Ni", "4h", 0, 0.1689, 0.5]], "relaxed_in": "r²SCAN", "starting_structure": "a calculated one from the Alexandria database"}, "ground_state": {"method": "r²SCAN", "program": "dft", "energy_above_hull_meV_per_atom": 88, "magnetic_order": "ferrimagnetic"}, "notes_on_the_results": {"notes": ["With 2% less and more volume (steps of 0.02 in ln V), and the shape and atoms relaxed, in the same magnetic order, the pressure changes by +3.79 and −3.42 GPa, which is a bulk modulus of 180 GPa. Each 1% of volume changes a by 0.32%, b by 0.34% and c by 0.33%, and the angles too.", "The integral of the spin density's size, which is 1.04 μB per atom, changes by −4.01% when squeezed and by +4.13% when stretched, so d ln m/d ln V is 2.03. The net moment changes by −0.060 and +0.067 μB per formula unit."]}, "run_times": {"this_property": ["r²SCAN relaxation in a fixed cell, 9 runs (6 atoms, 1,440 k-points, spin-polarised): from 14 s (1 step) to 2.1 min (3 steps) on 16 vCPUs, summing to 7.6 min."]}}